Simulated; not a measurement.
{"formula": "Zr2Rh3Si", "space_group": "R-3m", "property": "Bader charges", "method": {"name": "r²SCAN, with Bader's analysis of the density", "program": "our DFT code", "known_error": "In our tests on over 100 crystals, our DFT code's and VASP's mean charges of an element differed by 0.01 e in the median, and by about 0.3 e at most, in perchlorates, where our DFT code's match a calculation with all the electrons."}, "notes": ["A Bader charge is not an oxidation state: in a salt it's usually smaller, and in an alloy it also counts how the atoms share the space.", "Our own script averages the atoms' charges, and gives any maximum of the density on a bond between two like atoms of a non-metal or metalloid to those atoms.", "Electrons between the atoms, as in an electride, count as an atom's unless the density has a maximum there."], "structure": {"cell": {"a": 5.322, "c": 11.651}, "sites": [["Zr", "6c", 0, 0, 0.3732], ["Rh", "9d", 0.5, 0, 0.5], ["Si", "3a", 0, 0, 0]], "relaxed_in": "r²SCAN", "starting_structure": "a calculated one from the Alexandria database"}, "values": {"mean_charges_e": {"Zr": 1.57, "Rh": -1.12, "Si": 0.21}, "mean_basin_volumes_Å3": {"Zr": 13.8, "Rh": 18.2, "Si": 13.0}}, "ground_state": {"method": "r²SCAN", "program": "our DFT code", "energy_above_hull_meV_per_atom": 80, "magnetic_order": "none"}, "run_times": {"this_property": ["Our DFT code, r²SCAN single point with Bader charges (6 atoms, 10×10×10 k-mesh): 20 s on 4 vCPUs (AMD EPYC)."]}}